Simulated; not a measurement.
{"formula": "Ti2MoGe", "space_group": "P4/mmm", "property": "optical response and colour of a metal", "method": {"name": "r²SCAN", "program": "dft", "known_error": "In our tests on 21 metals, its reflectance near 633 nm missed the measured one by 4 percentage points in the median, but by 19 to 28 in copper, TiN and AuAl₂, and in an earlier test by 38 in VN."}, "notes": ["The spectrum is that of independent particles, without local fields or spin–orbit coupling. The free electrons' damping isn't calculated, but taken as 0.1 eV. The transitions between bands are smeared by 0.1 eV, and their lifetimes, which would smooth peaks and dips, are left out.", "A reflectance is a flat surface's at normal incidence, and the colour is that of its mirror reflection in daylight. They and ε are means over polarisations. The film is free-standing and has that mean ε, and the sunlight is AM1.5G. The sphere is far smaller than the wavelength, and a value for a range is a mean over photon energy.", "The lowest plasmon is taken as the first energy at which ε₁ rises through zero with an ε₂ under 2, or under 5 if that zero is sharp. The strongest peak of energy loss can lie far higher. Over 8 eV ε₁ often grazes zero, so the plasmon can be many eV wide, and another zero could have counted. Its energy hasn't been tested against measurement."], "values": {"unscreened_plasma_energy_of_free_electrons_eV": 3.86, "least_unscreened_plasma_energy_over_polarisations_eV": 3.6, "polarisation_of_plasmon_and_onset": "along c", "lowest_plasmon_eV": 19.12, "interband_onset_eV": null, "reflectance_percent": {"450 nm": 56, "550 nm": 55, "633 nm": 56, "650 nm": 56}, "permittivity_at_633_nm": {"ε1": 9.2, "ε2": 29}, "interband_ε2": {"0.5 eV": 43, "0.75 eV": 32, "1 eV": 34, "1.25 eV": 35, "1.5 eV": 27, "2 eV": 29, "3 eV": 24, "5 eV": 14}, "colour_CIELAB": {"L*": 79, "a*": 2, "b*": -1, "C*": 2}, "sunlight_absorbed_by_an_opaque_piece_percent": 42, "daylight_through_a_10_nm_film_percent": 16, "width_of_hyperbolic_range_eV": 0.0, "absorption_of_a_small_sphere_in_water_um2_per_um3": {"400 to 700 nm": 9.3, "700 to 1350 nm": 3.9}, "mean_interband_ε2_from_800_to_2500_nm": 34}, "structure": {"cell": {"a": 4.254, "c": 3.4}, "sites": [["Ti", "2e", 0, 0.5, 0.5], ["Mo", "1a", 0, 0, 0], ["Ge", "1c", 0.5, 0.5, 0]], "relaxed_in": "r²SCAN", "starting_structure": "a calculated one from the Alexandria database"}, "ground_state": {"method": "r²SCAN", "program": "dft", "energy_above_hull_meV_per_atom": 70, "magnetic_order": "none"}, "notes_on_the_results": {"notes": ["The free electrons' plasma energy is 3.86 eV (3.6 across c and 4.3 along c). The plasmon is given for light polarised along c, where the crystal conducts best. That polarisation's ε₁ first rises through zero at 0.76 eV, but with an ε₂ of 41 that is too damped to count as a plasmon. The lowest zero that is sharp, or has little loss, is the plasmon at 19.12 eV.", "For light polarised along c, the ε₂ of the transitions between bands is already over 1 at 0.3 eV, the lowest energy that is looked at, so no onset is given. A clear window, in which it stays under 1 just above the plasmon, is looked for only where the plasmon lies under 5 eV.", "The absorption of a small sphere of it in water has no strong, clear peak between 0.5 and 5 eV, but rises to 37 μm² per μm³ by 5 eV. The sphere's plasmon needs ε₁ near −3.5 and a small ε₂.", "From 4.30 eV to 4.91 eV, ε₁ is negative for one polarisation and positive for another, and that is the widest of several such stretches. But to count as hyperbolic it has to be larger in size than ε₂ in both, and no such range is 0.05 eV wide. Within that stretch it comes nearest at 4.72 eV, where ε is −2.3 + 16i across c and 2.2 + 14i along c."]}, "run_times": {"this_property": ["r²SCAN single point with independent-particle optics (4 atoms, 882 k-points, 441-point k-mesh for the optics, 62 bands, k·p interpolation between the k-points): 34 s on 4 vCPUs (Intel Xeon)."]}}